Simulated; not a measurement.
{"formula": "ScPdPtGa", "space_group": "F-43m", "property": "surface energy and work function", "of": {"face": "(1 0 0)", "terminations": ["PdPt, with ScGa at 1.59 Å beneath it as cut", "ScGa, with PdPt at 1.59 Å beneath it as cut"]}, "method": {"name": "r²SCAN on a slab", "program": "dft", "known_error": "In our r²SCAN tests, work functions were 0.2 eV too low on average and up to 0.7 (37 faces of 16 crystals), and five elements' mean surface energies within 21% of measurement; compounds' are untested."}, "notes": ["The surface stress is rough: in our test on one face of a metal, it went from 0.8 to 1.9 N/m with the mesh and the thickness.", "The cut breaks 9.9 Pd–Ga (2.75 Å), 9.9 Pd–Pt (3.17 Å), 9.9 Pt–Ga (2.75 Å), 9.9 Sc–Ga (3.17 Å), 9.9 Sc–Pd (2.75 Å) and 9.9 Sc–Pt (2.75 Å) bonds per nm², for the two new faces together.", "The slab's two sides differ, so its energy and stress are their means, and any pair of numbers is in the order of the terminations.", "The slab is bare and stoichiometric. A learned potential (PET-OMat) chose its cut and starting positions, from which r²SCAN relaxed it, with its middle held. A reconstruction may have been missed, and no other thickness was tried.", "The values leave out spin–orbit coupling."], "structure": {"cell": {"a": 6.345}, "sites": [["Sc", "4a", 0, 0, 0], ["Pd", "4c", 0.25, 0.25, 0.25], ["Pt", "4d", 0.75, 0.75, 0.75], ["Ga", "4b", 0.5, 0.5, 0.5]], "relaxed_in": "r²SCAN", "starting_structure": "a calculated one from the Alexandria database", "slab": {"atoms": 20, "thickness_A": 15.9, "surface_cell": {"a": 4.49, "b": 4.49, "gamma": 90.0}}}, "values": {"mean_surface_energy_J_per_m2": 1.67, "work_function_eV": [4.87, 3.41], "mean_tensile_surface_stress_averaged_over_directions_N_per_m": 2.7, "outer_atoms_move_out_from_slab_middle_A": [{"Pd": -0.07, "Pt": -0.16}, {"Sc": 0.0, "Ga": -0.09}]}, "ground_state": {"method": "r²SCAN", "program": "dft", "energy_above_hull_meV_per_atom": 36, "magnetic_order": "none"}, "notes_on_the_results": {"notes": ["Another cut of this face gives 1.61 J/m², as the mean of its two sides.", "Another cut of this face gives 1.67 J/m²."]}, "run_times": {"this_property": ["The learned potential PET-OMat, first guess at the structure, which DFT may not use (4 atoms): 13 s on 4 vCPUs (AMD EPYC).", "The learned potential PET-OMat, screening and relaxations of candidate slabs, 3 runs (at most 112 atoms): from 31 s (1 face) to 3.4 min (8 faces) on 16 vCPUs (AMD EPYC), summing to 4.5 min.", "r²SCAN relaxation in a fixed cell, 6 runs (cell with vacuum): from 22 s (16 atoms, 81 k-points, 4 steps) to 2.6 min (40 atoms, 45 k-points, 5 steps) on 16 vCPUs (Intel Xeon), summing to 9.7 min.", "r²SCAN single point, 8 runs: from 17 s (16 atoms, 169 k-points, cell with vacuum) to 2.9 min (32 atoms, 91 k-points, cell with vacuum) on 16 vCPUs (Intel Xeon), summing to 13 min.", "r²SCAN single point, 4 runs: from 2.0 min (4 atoms, 3,042 k-points) to 2.9 min (4 atoms, 3,393 k-points) on 4 vCPUs (Intel Xeon), summing to 9.5 min.", "Together these used 8.0 vCPU-hours.", "These runs were for 6 cuts of its faces together."]}}